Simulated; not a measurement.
{"material": "amorphous In₈₄Sn₆Ga₅Zn₅ oxide", "nominal_atomic_percent": {"Ga": 2.0, "In": 33.53, "O": 60.08, "Sn": 2.4, "Zn": 2.0}, "how_its_cells_were_made": "The learned potential PET-MAD-S 1.6 cooled 6 melts of about 102 atoms (starting temperature 3000 to 3400 K) at 71 to 590 K/ps, with its pressure corrected to DFT's, to 45% of their starting temperature, and then to 300 K in a few ps. VASP, in r²SCAN+rVV10 without spin, then relaxed each glass's atoms and volume at 0 K. Springs kept the hot anions from pairing. So fast a quench leaves more disorder than a real glass has, and the composition may really crystallise or unmix.", "cell": "Number 1 of 6. One cell's values scatter about the glass's.", "atoms_in_the_cell": {"Ga": 2, "In": 34, "O": 60, "Sn": 2, "Zn": 2}, "structure": {"method": "A learned potential's quench, last relaxed in r²SCAN+rVV10 by our DFT code.", "cubic_cell_side_angstrom": 11.011, "positions_angstrom": {"Ga": [[4.12, 9.11, 8.82], [10.61, 2.03, 8.18]], "In": [[6.57, 3.48, 1.19], [5.39, 6.39, 1.39], [1.56, 1.17, 2.06], [7.5, 9.33, 0.37], [9.58, 1.64, 3.27], [6.73, 0.59, 2.94], [9.12, 1.35, 0.32], [8.45, 4.68, 9.58], [0.42, 4.3, 0.99], [9.23, 10.37, 8.71], [2.98, 5.38, 5.94], [4.27, 8.22, 5.59], [8.67, 6.29, 1.61], [10.25, 9.5, 2.39], [2.8, 2.14, 7.86], [9.52, 10.49, 5.54], [0.74, 5.1, 8.48], [3.26, 3.63, 10.74], [1.45, 9.24, 4.65], [4.41, 9.62, 2.45], [6.09, 2.9, 9.06], [10.09, 7.55, 10.03], [1.37, 8.12, 8.01], [6.15, 5.42, 5.11], [4.59, 5.8, 8.66], [8.22, 2.4, 6.16], [1.28, 10.73, 10.24], [4.44, 0.49, 10.91], [2.51, 7.22, 0.25], [5.61, 0.14, 7.1], [1.0, 2.84, 5.34], [7.17, 8.09, 3.87], [3.66, 3.42, 3.29], [6.96, 7.9, 7.82]], "O": [[1.83, 4.52, 4.2], [0.01, 9.38, 9.17], [8.15, 8.25, 9.55], [3.98, 5.67, 10.71], [10.6, 6.11, 5.08], [1.27, 3.9, 10.1], [3.11, 9.03, 7.25], [1.03, 6.9, 9.9], [5.31, 7.75, 9.15], [8.11, 0.85, 4.68], [2.4, 3.06, 1.54], [3.96, 7.87, 1.53], [9.82, 5.52, 10.83], [5.13, 2.5, 10.95], [1.8, 3.9, 6.96], [7.86, 2.85, 10.4], [2.47, 6.26, 7.86], [0.97, 1.46, 7.09], [2.18, 1.77, 4.0], [4.44, 4.16, 5.09], [9.47, 8.18, 0.95], [7.12, 5.37, 0.48], [2.71, 9.09, 10.03], [3.13, 10.96, 1.42], [6.03, 9.86, 3.79], [6.91, 7.85, 1.69], [10.42, 6.79, 7.9], [9.95, 3.76, 8.21], [10.31, 5.21, 2.59], [5.07, 10.68, 9.08], [8.69, 9.24, 7.04], [5.88, 10.56, 1.1], [5.32, 7.14, 4.11], [4.93, 1.62, 3.31], [0.2, 8.95, 6.25], [9.38, 0.93, 7.19], [7.67, 4.1, 5.32], [1.72, 5.88, 1.66], [10.55, 1.04, 9.72], [10.03, 2.94, 4.85], [5.09, 4.51, 2.21], [10.94, 10.94, 3.98], [3.95, 1.11, 6.49], [4.1, 3.61, 8.69], [3.37, 9.85, 4.35], [9.13, 8.71, 4.34], [6.74, 1.77, 7.5], [10.65, 2.33, 1.58], [0.74, 8.2, 2.99], [8.69, 10.86, 1.98], [7.74, 6.88, 6.19], [7.84, 2.26, 2.16], [2.34, 7.18, 4.92], [6.65, 4.88, 8.6], [8.01, 10.96, 10.22], [5.86, 9.23, 6.59], [7.81, 6.05, 3.5], [0.4, 10.72, 1.09], [2.69, 1.25, 9.81], [4.91, 6.37, 6.66]], "Sn": [[9.66, 7.52, 6.12], [0.96, 6.24, 3.51]], "Zn": [[3.79, 0.78, 4.62], [9.2, 4.86, 4.35]]}}, "density": {"method": "The volume that VASP's r²SCAN+rVV10 gave after the learned potential's quench.", "known_error": "It was 4% from the measured density (root mean square) in 45 oxide glasses and dense films.", "g_per_cm3": 6.68}, "thermal_conductivity": {"method": "Calculated by the harmonic theory of Allen and Feldman, in r²SCAN+rVV10 without spin, by our plane-wave PAW DFT code. That relaxed the cell's atoms again at its volume, to 0.003 eV/Å, and found its force constants by perturbation theory, at 500 eV and Γ. They were interpolated to 4×4×4 wavevectors, with the long-ranged forces of the Born charges. A mode's diffusivity sums its couplings to the others by the heat flux, and we gave that sum's delta function a Gaussian's standard deviation of 0.98 meV, which is four spacings of the lower half of the modes. The modes have Bose–Einstein statistics, and the structure is frozen at every temperature. Anharmonicity, the long free paths of sound waves, any electrons' heat and a film's interfaces are left out.", "known_error": "It usually reads low, and it failed its check on films. For about 55 bulk oxide glasses at room temperature, it gave a median 0.8 of the measured value, and 0.65 to 1.1 for eight in ten. About a quarter of those were measured as diffusivities, which we multiplied by our own heat capacities. For 19 oxide and nitride films the median was 0.8 too, but that range was 0.5 to 1.6, and it predicted the changes between one laboratory's films no better than assuming none. In–Zn and In–Ga–Zn oxides read 0.45 to 0.75, and no oxide of Hf or Zr could be checked. Other temperatures are nearly unchecked, and the cold values can be much lower still, as Si₃N₄'s was at 100 K.", "at_300_k_w_per_m_k": 0.76, "along_x_y_and_z_at_300_k_w_per_m_k": [0.805, 0.745, 0.73], "by_temperature_w_per_m_k": {"100 K": 0.432, "150 K": 0.565, "200 K": 0.656, "250 K": 0.717, "300 K": 0.76, "400 K": 0.811, "500 K": 0.838, "600 K": 0.854}}, "dielectric_response": {"method": "Perturbation theory in r²SCAN+rVV10 by our DFT code, on a shifted 2×2×2 mesh, with the ions' part from the harmonic modes at Γ. One soft mode can dominate that part in a cell.", "known_error": "These weren't themselves checked against measurements. In 356 oxide cells both constants were a median 2% above those of a method in VASP, whose static constant erred by about 25% against measured oxides. That one was 1.6 to 1.8 times too high for five of nine films with much La or Zr, and only 0.4 to 0.6 of the four highest measured constants, those of Nb₂O₅, SrTa₂O₆, LaLuO₃ and a bismuth borate.", "electronic_dielectric_constant": 4.42, "static_dielectric_constant": 16.5, "mean_born_charges_e": {"Ga": 2.75, "In": 3.24, "O": -2.14, "Sn": 4.03, "Zn": 2.18}}, "notes_on_the_results": {"remarks": ["1 of the 6 melts showed Bragg peaks at first, and ended amorphous only when cooled again, faster."]}, "run_times": ["r²SCAN+rVV10 relaxation, perturbation theory with a field and Allen–Feldman sums in our DFT code (100 atoms): 767 s on 16 vCPUs (AMD EPYC)."]}